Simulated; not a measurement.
{"formula": "CaTiO3", "space_group": "Pnma", "property": "point defect", "of": {"defect": "O vacancy", "site": ["O", "4c", 0.481, 0.25, 0.5768]}, "method": {"name": "r²SCAN supercell at one k-point, searched from several starting structures in PBEsol, corrected for its size, and set against HSE06's band edges", "program": "VASP 6.6.1, with our DFT code for the band edges and the permittivity, and pydefect 0.10.1 for the correction", "known_error": "Seven anion vacancies' levels were 0.6 eV from measured ones on average; formation energies were 0.5 eV off for Schottky and Frenkel pairs, nearly all in halides, and a like calculation of neutral oxygen vacancies was 0.8 eV off."}, "notes": ["In such a compound of Ti, HSE06's gap may be too wide as well as too narrow, and the levels' depths err with it. The edges' error also passes into the formation energies of charged states, and of those with a shallow or localised carrier.", "The remaining notes are on the crystal's structure and ground state.", "The gap in r²SCAN is typically 20 to 30% too narrow, by our tests."], "caution": "Some of these results are doubtful; see the notes after them.", "values": {"host_band_gap_eV": 3.92, "stable_charges": [2, 1, 0], "further_charges_may_be_stable": true, "transition_levels": [{"charges": "+2/+1", "above_valence_band_eV": 3.92, "below_conduction_band_eV": 0.0, "kind": "shallow donor"}, {"charges": "+1/0", "above_valence_band_eV": 3.92, "below_conduction_band_eV": 0.0, "kind": "shallow donor"}], "formation_energy_with_fermi_level_at_valence_band_top_eV": {"+2": -6.62, "+1": -2.7, "0": 1.23}, "formation_energy_with_fermi_level_in_mid_gap_eV": -2.69, "growth_for_these_energies": {"favours_the_defect": "most", "chemical_potentials_from_elements_at_0_K_eV": {"O": -5.16}, "in_equilibrium_with": ["solid TiO from the Materials Project", "solid Ca₂TiO₄ (structure by analogy)"]}, "opposite_growth": {"chemical_potentials_from_elements_at_0_K_eV": {"O": -1.1}, "in_equilibrium_with": ["O₂ gas at 1000 K and 1 bar"], "adds_to_formation_energy_eV": 4.06}}, "structure": {"cell": {"a": 5.451, "b": 7.624, "c": 5.362}, "sites": [["Ca", "4c", 0.042, 0.25, 0.4913], ["Ti", "4a", 0, 0, 0], ["O", "4c", 0.481, 0.25, 0.5768], ["O", "8d", 0.21, 0.5403, 0.7094]], "relaxed_in": "r²SCAN", "starting_structure": "a measured one from the Crystallography Open Database"}, "ground_state": {"method": "r²SCAN", "program": "our DFT code", "energy_above_hull_meV_per_atom": 0, "magnetic_order": "none"}, "notes_on_the_results": {"notes": ["By its imaginary polar vibration the perfect crystal would distort at 0 K, and these numbers are for the undistorted form.", "Charges from +2 to 0 were calculated, in a supercell of 80 atoms whose images lie 10.7 Å apart. There, at one mean-value k-point, away from Γ, VASP relaxed six defect structures with PBEsol, and then, with r²SCAN, the best at each charge that the defect held. A relaxation stops, often at its first step in the second functional, once it is predicted to gain under 4 meV more in the first or 8 meV in the second, and that gain is counted. One that runs out of steps may have up to 50 meV left. The size correction (after Kumagai and Oba) uses a static permittivity taken as over 200. In our DFT code's perturbation theory with r²SCAN a polar vibration is imaginary, at 34i cm⁻¹, so the crystal has no static permittivity of its own, and that vibration is taken as real and very soft. Of two sites it is on the one that is lowest at a charge of +2, by 0.01 eV in PBEsol. Its other charges were started only there, and on another site its levels may differ.", "Aligned by the mean electrostatic potential, HSE06's valence-band top lies 0.67 eV below r²SCAN's, and its conduction-band bottom 0.44 eV above r²SCAN's, whose gap is 2.81 eV with the supercell's settings. Unless it is said below, a deep level stays put while those edges move, so its depth changes by that edge's shift.", "The level (+2/+1) is shallow: no deeper state of its electron was found by a search that began in PBEsol, and a hydrogen-like model with a calculated band mass of 0.87 free-electron masses binds it by under 0.01 eV. The level (+1/0) is shallow: no deeper state of its electron was found by a search that began in PBEsol, and a hydrogen-like model with a calculated band mass of 0.87 free-electron masses binds it by under 0.01 eV.", "At a charge of +2, its 2 nearest Ti (at first 1.95 Å away) move about 0.2 Å outwards, and its nearest Ca (at first 2.34 Å away) moves about 0.1 Å outwards.", "No run was made at a negative charge, since the search stops where PBEsol shows no level of the defect's own for more electrons, so such a state isn't ruled out.", "O₂ is taken as no richer than at 1000 K and 1 bar, and all else is at 0 K. With the Fermi level less than 3.31 eV above the valence-band top its energy is below zero, so it would form until it had pushed the Fermi level back."]}, "run_times": {"this_property": ["Our DFT code, r²SCAN single point (20 atoms, 36 k-points): 8 s on 4 vCPUs (AMD EPYC).", "Our DFT code, HSE06 single point with band energies (20 atoms, 54 k-points, bands at 3 k-points): 67 s on 16 vCPUs (AMD EPYC).", "Our DFT code, r²SCAN single point with band energies (20 atoms, 96 k-points, bands at 4 k-points): 17 s on 4 vCPUs (AMD EPYC).", "Our DFT code, r²SCAN DFPT Γ-point phonons, permittivity and Born charges with their ground state (20 atoms, 72 k-points, further k-points of its own for the field's response): 75 s on 16 vCPUs (AMD EPYC).", "Our DFT code, r²SCAN DFPT Γ-point phonons with their ground state (20 atoms, 280 k-points): 2.1 min on 16 vCPUs (AMD EPYC).", "pydefect, finite-size charge corrections, 8 runs: 2 to 3 s each on 4 vCPUs (AMD EPYC), summing to 19 s.", "Its runs, timed or not, include those on the perfect crystal, and any on an element, but not those behind its hull of competing phases."]}}